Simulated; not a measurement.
{"film": "amorphous In–Ga–Zn oxide (In:Ga:Zn = 1:3:6)", "defect": "two H in an oxygen vacancy", "method": "Plane-wave PAW DFT in VASP 6.6.1, with the potentials In_d, Ga_d_GW, Zn, O and H, at 450 eV, in a periodic amorphous cell of about 72 metal atoms, made self-consistent at the one k-point (¼, ¼, ¼). Each run begins with a rough one in PBEsol, which in a charged cell gives a BRMIX warning, as it starts from neutral atoms. Every run is a single point at a structure that r²SCAN relaxed in our DFT code, in a cell that a learned potential had quenched. A defect's structure is a minimum from a search about one site. It needn't be the lowest there, nor its charge the stable one. The cell has one defect for about 100 O, and a uniform background cancels any charge. Its O are matched to the perfect film's by the least movement, which also names any vacant site, and a distance from the defect is from the nearest of that site and its H. r²SCAN and LAK are meta-GGAs, and HSE06 is a screened hybrid. A quadrupole coupling, as NMR sees it, is C_Q = eQV_zz/h, where V_zz is the largest principal value in size of the electric field gradient at the nucleus, with the atoms at rest and no spin. η is that tensor's asymmetry, from 0 to 1, and near 1 the sign of C_Q means little. Q is 2.85783 for ²H, −25.58 for ¹⁷O, 772 for ¹¹⁵In, 107 for ⁷¹Ga and 122 for ⁶⁷Zn, in mb (Pyykkö, Mol. Phys. 116, 1328, 2018), the last good to 8%. The cores are frozen, so their polarisation is left out. The atoms described are any H, any hydroxyl's O, the nearest metal to any H on metal and, where electrons are trapped, the nearby metal or pair of metals whose spheres gain most s electrons in r²SCAN. Beside an H, those must also match the metals that hold the electrons in our DFT code. If that leaves no O or no metal, the most changed one is added, which is that within 4 Å whose 1s level the defect moves most, up or down. In, Ga and Zn count as bonded to O within 2.65, 2.35 and 2.5 Å, and to H within 2.45, 2.2 and 2.25, and H to O within 1.3.", "film's_making": "The film is modelled by 8 cubic, periodic and stoichiometric cells of 154 atoms, with no surface and no hydrogen of their own. A learned potential cooled each from a melt, at 10 K/ps from 1,900 to 700 K, at no pressure. r²SCAN relaxed the cells to zero pressure, though a cube keeps a shear stress of about 1 GPa, and aged them: it put a vacancy (neutral, and +2) or a proton at each O, or a hydride beside each metal atom, relaxed, undid that and relaxed again, and kept any form that was over 0.04 eV lower with no O–O or metal–metal bond. A wider search can still find lower ones. A sputtered or ALD film isn't made so, and its structure may differ.", "known_errors": "Against PySCF's r²SCAN with all electrons in 11 small molecules, the gradients at In, Ga and Zn were on average 10 to 12% too small with the usual potentials, and 2 to 4% with semicore ones, which free the next s and p shells. With either they were about 4% too small at O, and 3% too large at H. In four cells of amorphous InGaZnO₄, semicore potentials raised In's by 10%, Ga's by 9% and Zn's by 4%. No value here is corrected for that. In five defects' cells with the usual potentials, a cutoff of 600 eV or four k-points moved an element's in r²SCAN by under 1% on average. No larger cell was tried, and no second code has repeated a film.", "lab_check": "Against seven measured couplings of Zn, Ga and O in crystalline oxides and hydroxides, r²SCAN's median miss was 20%, which misses our bar of 15%, LAK's 20% and HSE06's 18%. r²SCAN's were 20 to 26% too small at three Ga, 43% at the one Zn, and up to 17% too large at three O. With semicore potentials, which we tried afterwards, its median miss was 18%. We found none at In or H, or in a film.", "series": "Quadrupole couplings: pairs of H in oxygen vacancies in amorphous In–Ga–Zn oxide (In:Ga:Zn = 1:3:6)", "cell": {"name": "cell 7, site 91", "atoms_with_no_defect": "In7 Ga21 Zn42 O84", "side_Å": 12.59, "film's_density_g/cm³": 5.44}, "charge": "+2", "hydrogen_is": "one H on metal and a hydroxyl", "metals_about_the_vacant_site_in_the_perfect_film": "Zn4", "atoms_within_4_Å_of_the_defect_or_described_below,_by_their_numbers_in_this_cell,_xyz_in_Å": "the vacant site: -0.27 -0.51 -0.19; H 153: 0.00 0.00 0.00; H 154: -2.88 1.79 1.45; O 83: -2.89 1.78 0.44; Zn 63: 0.37 0.63 -1.47; Zn 67: 0.93 0.26 1.38; O 72: -2.61 1.68 3.13; Ga 27: -4.70 2.19 -0.03; Zn 41: -3.19 -0.22 0.08; Zn 43: -1.59 3.38 -0.18; Zn 68: -0.75 2.40 2.93; O 137: -5.22 3.05 1.48; Zn 48: 0.65 -2.41 -1.94; O 109: -2.92 -1.02 1.77; O 100: -0.70 2.36 -1.46; O 148: 2.03 -1.24 1.63; O 145: 2.20 -1.44 -1.56; In 0: -1.98 -0.27 3.47; O 80: -0.49 0.21 -3.14; Zn 28: -3.90 4.64 1.99; O 99: -0.07 0.52 3.06; O 141: -0.32 3.58 1.43; O 79: 2.19 1.83 1.37; Ga 24: -3.70 2.37 4.48; O 77: -3.11 -1.26 -1.56; O 144: -5.10 0.43 -0.50; O 120: -2.59 4.87 0.45; O 111: -1.07 -2.54 -2.62; O 129: 2.04 1.59 -2.06; Ga 11: -1.98 -0.92 -3.19; O 101: -3.79 4.17 3.92; Zn 69: 3.03 -1.86 0.15; O 124: -5.38 1.67 4.16; Zn 52: 3.04 2.05 -0.39; Ga 9: 6.25 2.20 2.69; O 114: -5.12 3.04 -1.59", "nuclei": [{"nucleus": "²H of atom 153", "is": "an H on metal", "neighbours_(and_how_many_O_each_metal_has)": "Zn at 1.64 Å (3 O), Zn at 1.68 Å (3 O); nearest O at 2.86 and 2.88 Å", "C_Q_MHz": {"r²SCAN": 0.065, "LAK": 0.067, "HSE06": 0.067}, "η": {"r²SCAN": 0.43, "LAK": 0.42, "HSE06": 0.44}}, {"nucleus": "²H of atom 154", "is": "a hydroxyl's H", "neighbours_(and_how_many_O_each_metal_has)": "nearest O at 1.005 and 1.71 Å; its O has Ga at 1.92 Å (4 O), Zn at 2.05 Å (4 O), Zn at 2.16 Å (4 O)", "C_Q_MHz": {"r²SCAN": 0.183, "LAK": 0.181, "HSE06": 0.183}, "η": {"r²SCAN": 0.01, "LAK": 0.01, "HSE06": 0.01}}, {"nucleus": "¹⁷O of atom 83", "is": "a hydroxyl's O", "neighbours_(and_how_many_O_each_metal_has)": "Ga at 1.92 Å (4 O), Zn at 2.05 Å (4 O), Zn at 2.16 Å (4 O); H at 1.005 Å", "from_the_defect_Å": 1.01, "in_the_perfect_film": "Ga at 1.80 Å (4 O), Zn at 1.94 Å (4 O), Zn at 1.94 Å (4 O)", "moved_from_there_Å": 0.48, "in_the_perfect_film_in_r²SCAN": {"C_Q_MHz": 5.05, "η": 0.44}, "C_Q_MHz": {"r²SCAN": -4.36, "LAK": -4.61, "HSE06": -4.41}, "η": {"r²SCAN": 0.18, "LAK": 0.18, "HSE06": 0.16}}, {"nucleus": "⁶⁷Zn of atom 63", "is": "the nearest metal to an H on metal", "neighbours": "O at 1.93, 2.01 and 2.04 Å; H at 1.64 Å; nearest metal Zn at 2.92 Å", "from_the_defect_Å": 1.64, "in_the_perfect_film": "O at 1.93, 1.94, 1.99 and 2.00 Å; nearest metal Zn at 2.83 Å", "moved_from_there_Å": 0.17, "in_the_perfect_film_in_r²SCAN": {"C_Q_MHz": -14.4, "η": 0.68}, "C_Q_MHz": {"r²SCAN": -15.6, "LAK": -16.0, "HSE06": -16.8}, "η": {"r²SCAN": 0.38, "LAK": 0.4, "HSE06": 0.4}}], "other_atoms_within_4_Å": {"columns": "the atom (and its neighbours), its distance from the defect in Å, C_Q in MHz in the perfect film in r²SCAN, the same here in r²SCAN, LAK and HSE06, and η here in r²SCAN", "rows": ["Zn 67 (3 O and 1 H, was 4 O) 1.68 15.4 -10.8 -10.6 -10.9 0.59", "O 72 (InGaZn) 1.71 4.65 3.26 3.06 3.43 0.09", "Ga 27 (4 O) 2.39 18.3 25.0 25.0 25.8 0.56", "Zn 41 (4 O) 2.45 9.4 28.7 29.2 29.1 0.62", "Zn 43 (4 O) 2.62 25.0 -37.0 -37.3 -39.0 0.32", "Zn 68 (4 O) 2.66 16.6 17.1 17.4 17.4 0.59", "O 137 (Ga2Zn) 2.66 5.93 5.71 5.35 5.92 0.31", "Zn 48 (3 O, was 4 O) 2.74 28.0 50.7 51.4 51.7 0.68", "O 109 (InGaZn) 2.82 5.49 5.06 4.61 5.31 0.12", "O 100 (InZn3) 2.86 -1.28 -1.91 1.84 -1.96 0.99", "O 148 (InZn2) 2.88 4.46 4.76 4.29 5.05 0.39", "O 145 (GaZn2) 2.97 4.00 4.04 3.89 4.16 0.13", "In 0 (4 O) 3.02 -272 -303 -298 -323 0.93", "O 80 (GaZn3) 3.04 3.08 4.02 3.90 4.10 0.33", "Zn 28 (4 O) 3.08 -12.9 -18.2 -18.6 -18.8 0.61", "O 99 (InZn3) 3.10 1.16 -1.71 -1.60 -1.83 0.52", "O 141 (GaZn3) 3.12 2.83 2.97 2.81 3.08 0.40", "O 79 (GaZn3) 3.17 1.19 -0.65 -0.62 -0.74 0.87", "Ga 24 (4 O) 3.20 16.6 -15.9 -15.8 -16.7 0.51", "O 77 (Ga2Zn2) 3.24 3.46 3.37 3.24 3.44 0.52", "O 144 (GaZn3, was GaZn2) 3.26 5.33 2.67 2.53 2.75 0.86", "O 120 (Zn4) 3.26 1.73 1.74 1.66 1.81 0.72", "O 111 (GaZn3) 3.27 2.37 1.61 1.46 1.67 0.40", "O 129 (InGaZn2) 3.31 -3.51 -3.60 -3.45 -3.71 0.57", "Ga 11 (5 O) 3.47 -7.9 9.1 9.1 9.5 0.81", "O 101 (GaZn3) 3.55 1.28 1.76 1.67 1.83 0.17", "Zn 69 (4 O) 3.56 18.4 17.0 17.2 17.4 0.43", "O 124 (Ga2Zn) 3.69 5.32 5.21 4.79 5.43 0.50", "Zn 52 (4 O) 3.69 27.8 26.6 27.2 26.9 0.56", "Ga 9 (4 O) 3.70 10.7 11.0 11.0 11.4 0.93", "O 114 (Ga3) 3.98 5.53 5.39 5.04 5.63 0.33"]}, "run_times": ["r²SCAN ground state, with core levels and field gradients, in VASP, 2 runs (154 to 155 atoms): 448 to 504 s each on 16 vCPUs (AMD EPYC, Intel Xeon).", "LAK ground state, with core levels and field gradients, in VASP (155 atoms): 688 s on 16 vCPUs (AMD EPYC).", "HSE06 ground state, with core levels and field gradients, in VASP (155 atoms): 3,378 s on 16 vCPUs (AMD EPYC)."]}